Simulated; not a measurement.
{"title": "The residual resistivity of Ir (fcc) with Ar on sites of Ir, 5.8 for each 100 of all its sites", "composition, at.%": {"Ir": 94.2, "Ar": 5.8}, "the perfect crystal": "Ir (fcc), Fm-3m (225)", "series": ["The residual resistivity of Ir (fcc) with Ar on sites of Ir", "The residual resistivity of Ir (fcc) with defects, about 6 for each 100 of all the crystal's sites", "The residual resistivity of metals with Ar on sites of the host, about 6 for each 100 of all the crystal's sites"], "method": "The Kubo–Greenwood formula, summed by our own script on the levels and velocities of plane-wave PAW DFT in VASP 6.6.1, in r²SCAN, PBEsol and LDA, all on structures that PBEsol relaxed at 400 eV on 2×2×2 k-points. Each method has one self-consistent run on each cell, on 8 other inequivalent k-points, at 400 eV, with a Gaussian smearing of 0.1 eV and the PBE PAW datasets Ar and Ir. The runs have no spin, and no moments were tried. A periodic cell conducts perfectly by itself, so each one's conductivity, as a mean over directions, was summed with an added scattering rate η of 0.1 to 0.5 eV (a Lorentzian's half width), and fitted to 1/(ρ + aη) + cη. The result is the cells' mean ρ, and the extrapolation is our own. The atoms are at rest, so it leaves out phonons, as well as grain boundaries, surfaces, spin–orbit coupling and localisation beyond the cell.", "structures found by": "Three supercells of different shapes each had 208 Ir sites. In each, 12 random Ir atoms were replaced by Ar. Each cell was shaken and relaxed on the learned potential PET-MAD, and PBEsol then relaxed its atoms and its cell. The disorder is frozen in, and wasn't annealed. We didn't calculate whether the crystal would hold so much, or would hold it in this form, so a real film may instead have other defects, clusters or a second phase.", "our tests": "We compared about 680 of our results with about 3 defects for each 100 sites, in PBEsol, with the dilute limit by another method and program, which they needn't match exactly. In hosts with ample carriers, about 530 defects with no spin gave a median of 0.99 times that limit, with four fifths between 0.78 and 1.22 times, and all between 0.3 and 2.5. Another 70 weak scatterers, whose limit is under 5 µΩ·cm, gave 0.8 to 2.3 times, and 34 that were run with spin 0.2 to 1.9. In semimetals and other hosts with few carriers, 46 gave 0.1 to 3.3 times. That leaves out the cases that we call unresolved and ten whose guests lay in another place, and no larger amount was compared. The functionals share these errors, so their spread is no bound on them.", "lab check": "This method narrowly passed its lab check on crystals. r²SCAN (or PBEsol, for three with moments) was off by a factor of 1.32 on average, where our limit for passing is 1.35, against the measured residual resistivities of 21 crystals with 2 to 26% of vacancies or solutes. It gave 0.6 to 1.3 times the measured value, but 3.5 times for one nitride whose perfect crystal is unstable. It put in the right order all ten pairs that differ only in amount, and whose measured values differ by over 20%. None had interstitials or exchanged atoms, and none was of NiAl, TiN, Ru, Mo, Rh or Ir.", "results": {"r²SCAN": {"the residual resistivity, in µΩ·cm": 29.6, "the same from each cell alone, µΩ·cm": [30.5, 30.0, 28.4], "the same from η of 0.2 to 0.6 eV, µΩ·cm": 30.0, "the same for the perfect crystal, which should give zero, µΩ·cm": 0.1, "states at the Fermi level, per eV and atom": 0.92, "the perfect crystal's states there": 0.81}, "PBEsol": {"the residual resistivity, in µΩ·cm": 29.3, "the same from each cell alone, µΩ·cm": [30.0, 29.9, 28.2], "the same from η of 0.2 to 0.6 eV, µΩ·cm": 29.8, "the same for the perfect crystal, which should give zero, µΩ·cm": 0.1, "states at the Fermi level, per eV and atom": 0.97, "the perfect crystal's states there": 0.84}, "LDA": {"the residual resistivity, in µΩ·cm": 29.0, "the same from each cell alone, µΩ·cm": [29.7, 29.5, 27.9], "the same from η of 0.2 to 0.6 eV, µΩ·cm": 29.5, "the same for the perfect crystal, which should give zero, µΩ·cm": 0.1, "states at the Fermi level, per eV and atom": 0.97, "the perfect crystal's states there": 0.84}}, "the methods' range, as % of their mean": 2, "the resistivity over the number of defects for each 100 of all the sites, µΩ·cm": {"r²SCAN": 5.1, "PBEsol": 5.1, "LDA": 5.0}, "each element's rough share of the states at the Fermi level within the atoms' spheres, in r²SCAN, %": {"Ir": 98, "Ar": 2}, "the relaxed cells, in PBEsol": {"density, g/cm³": 21.1, "the perfect crystal's density, g/cm³": 22.6, "swelling over the perfect crystal with as many sites, % by volume (unsure by 0.5 points or more)": 2.4, "the largest principal strain of any cell against the perfect crystal, at equal volumes, % (unsure by up to 2 points)": 0.2, "rms move of the atoms from their sites, Å": 0.09, "shortest and typical distance from an atom of the first element to the nearest of the second, Å": {"Ar–Ar": [2.52, 3.22], "Ar–Ir": [2.64, 2.73], "Ir–Ir": [2.54, 2.66]}}, "the first cell": {"vectors, Å": [[3.863, -9.655, 9.647], [3.88, -7.74, -11.599], [13.527, 5.789, -0.007]], "atoms, Å": [["Ar", 17.47, -11.62, -1.96], ["Ar", 9.55, -7.58, -5.8], ["Ar", 11.73, -11.62, -0.01], ["Ar", 15.62, -7.64, -0.01], ["Ar", 13.38, -11.59, 2.01], ["Ar", 7.69, -3.75, -7.81], ["Ar", 5.83, -9.71, -3.88], ["Ar", 15.39, 0.04, -3.76], ["Ar", 15.47, -0.02, -0.16], ["Ar", 7.78, -1.99, -1.97], ["Ar", 7.75, -3.77, 3.86], ["Ar", 9.5, -3.88, 5.68], ["Ir", 17.4, -3.88, -9.67], ["Ir", 17.41, -5.83, -7.76], ["Ir", 17.43, -7.73, -5.85], ["Ir", 15.46, -11.62, -3.94], ["Ir", 17.42, -9.62, -3.97], ["Ir", 19.35, -7.71, -3.9], ["Ir", 15.48, -13.6, -2.01], ["Ir", 19.39, -9.63, -1.97], ["Ir", 11.66, -5.84, -9.69], ["Ir", 13.56, -3.95, -9.62], ["Ir", 15.53, -1.95, -9.6], ["Ir", 9.62, -9.64, -7.76], ["Ir", 11.66, -7.8, -7.79], ["Ir", 13.56, -5.85, -7.73], ["Ir", 15.49, -3.9, -7.76], ["Ir", 9.64, -11.58, -5.75], ["Ir", 11.49, -9.53, -5.71], ["Ir", 13.52, -7.78, -5.83], ["Ir", 15.47, -5.82, -5.81], ["Ir", 17.37, -3.91, -5.87], ["Ir", 9.67, -13.56, -3.87], ["Ir", 11.53, -11.6, -3.77], ["Ir", 13.54, -9.63, -3.85], ["Ir", 15.47, -7.75, -3.86], ["Ir", 17.36, -5.87, -3.9], ["Ir", 9.64, -15.48, -1.95], ["Ir", 11.6, -13.62, -1.99], ["Ir", 13.66, -11.63, -2.05], ["Ir", 15.47, -9.68, -2.01], ["Ir", 17.47, -7.79, -2.03], ["Ir", 15.42, -11.55, -0.02], ["Ir", 17.47, -9.69, 0.02], ["Ir", 19.3, -7.75, -0.01], ["Ir", 5.79, -7.75, -9.7], ["Ir", 7.73, -5.85, -9.73], ["Ir", 9.83, -4.0, -9.78], ["Ir", 5.81, -9.67, -7.71], ["Ir", 7.67, -7.7, -7.82], ["Ir", 9.72, -5.77, -7.82], ["Ir", 11.66, -3.95, -7.76], ["Ir", 13.5, -1.96, -7.77], ["Ir", 15.49, -0.01, -7.69], ["Ir", 5.81, -11.67, -5.89], ["Ir", 7.73, -9.71, -5.84], ["Ir", 11.69, -5.78, -5.8], ["Ir", 13.56, -3.9, -5.83], ["Ir", 15.46, -2.01, -5.84], ["Ir", 7.77, -11.68, -3.88], ["Ir", 9.6, -9.71, -3.83], ["Ir", 11.66, -7.71, -3.84], ["Ir", 13.56, -5.81, -3.88], ["Ir", 15.53, -3.87, -3.9], ["Ir", 7.72, -13.54, -1.96], ["Ir", 9.61, -11.63, -1.95], ["Ir", 11.59, -9.61, -2.0], ["Ir", 13.5, -7.71, -1.96], ["Ir", 15.48, -5.75, -2.02], ["Ir", 17.38, -3.9, -1.9], ["Ir", 7.71, -15.48, -0.01], ["Ir", 9.54, -13.6, -0.08], ["Ir", 13.65, -9.53, -0.07], ["Ir", 17.47, -5.75, 0.0], ["Ir", 15.5, -9.69, 1.94], ["Ir", 17.47, -7.73, 2.0], ["Ir", 3.86, -7.76, -7.71], ["Ir", 5.76, -5.86, -7.77], ["Ir", 5.82, -7.72, -5.87], ["Ir", 7.63, -5.77, -5.8], ["Ir", 9.73, -4.02, -5.71], ["Ir", 11.69, -1.98, -5.78], ["Ir", 13.52, -0.03, -5.84], ["Ir", 7.71, -7.7, -3.79], ["Ir", 9.69, -5.76, -3.76], ["Ir", 11.62, -3.89, -3.86], ["Ir", 13.52, -2.02, -3.87], ["Ir", 5.82, -11.66, -1.89], ["Ir", 7.79, -9.65, -1.87], ["Ir", 9.67, -7.73, -1.95], ["Ir", 11.62, -5.84, -1.93], ["Ir", 13.51, -3.9, -1.94], ["Ir", 15.46, -2.11, -1.97], ["Ir", 7.77, -11.59, -0.01], ["Ir", 9.63, -9.62, 0.02], ["Ir", 11.64, -7.78, 0.0], ["Ir", 13.49, -5.78, -0.01], ["Ir", 15.46, -3.89, 0.01], ["Ir", 7.76, -13.53, 1.92], ["Ir", 9.55, -11.51, 2.0], ["Ir", 11.48, -9.55, 1.99], ["Ir", 13.49, -7.78, 1.96], ["Ir", 15.47, -5.74, 1.99], ["Ir", 17.4, -3.87, 1.92], ["Ir", 13.53, -9.58, 3.93], ["Ir", 15.47, -7.74, 3.8], ["Ir", 17.4, -5.8, 3.84], ["Ir", 3.91, -5.81, -5.83], ["Ir", 5.74, -3.86, -5.74], ["Ir", 7.63, -1.86, -5.62], ["Ir", 3.86, -7.72, -3.88], ["Ir", 5.76, -5.84, -3.86], ["Ir", 7.73, -3.94, -3.95], ["Ir", 9.73, -1.95, -3.99], ["Ir", 11.62, -0.01, -3.88], ["Ir", 13.47, 1.99, -3.87], ["Ir", 5.81, -7.68, -1.88], ["Ir", 7.73, -5.75, -1.91], ["Ir", 9.74, -3.93, -1.91], ["Ir", 11.56, -1.95, -1.96], ["Ir", 13.39, -0.02, -1.94], ["Ir", 5.81, -9.69, -0.03], ["Ir", 7.72, -7.73, -0.01], ["Ir", 9.68, -5.8, -0.01], ["Ir", 11.62, -3.87, -0.02], ["Ir", 13.49, -2.0, -0.03], ["Ir", 5.82, -11.58, 1.93], ["Ir", 7.71, -9.64, 1.93], ["Ir", 9.64, -7.71, 1.91], ["Ir", 11.62, -5.82, 1.93], ["Ir", 13.55, -3.89, 1.91], ["Ir", 15.46, -1.98, 1.96], ["Ir", 7.7, -11.57, 3.86], ["Ir", 9.62, -9.62, 3.89], ["Ir", 11.6, -7.71, 3.87], ["Ir", 13.54, -5.8, 3.84], ["Ir", 15.48, -3.86, 3.87], ["Ir", 13.55, -7.72, 5.78], ["Ir", 15.46, -5.78, 5.76], ["Ir", 17.4, -3.86, 5.78], ["Ir", 5.82, -13.48, 3.82], ["Ir", 3.88, -3.81, -3.86], ["Ir", 5.71, -1.9, -3.87], ["Ir", 7.71, 0.07, -3.88], ["Ir", 3.99, -5.8, -1.95], ["Ir", 5.76, -3.89, -1.93], ["Ir", 9.72, 0.04, -1.94], ["Ir", 11.61, 1.95, -1.94], ["Ir", 13.51, 3.87, -1.94], ["Ir", 3.93, -7.8, -0.01], ["Ir", 5.78, -5.79, 0.02], ["Ir", 7.74, -3.91, 0.1], ["Ir", 9.74, -1.95, 0.03], ["Ir", 11.63, -0.01, 0.0], ["Ir", 13.49, 1.97, 0.0], ["Ir", 5.8, -7.73, 1.93], ["Ir", 7.73, -5.85, 1.88], ["Ir", 9.75, -3.88, 1.89], ["Ir", 11.64, -1.94, 1.92], ["Ir", 13.51, -0.01, 1.95], ["Ir", 5.77, -9.65, 3.86], ["Ir", 7.71, -7.69, 3.85], ["Ir", 9.71, -5.9, 3.79], ["Ir", 11.65, -3.87, 3.79], ["Ir", 13.53, -1.94, 3.84], ["Ir", 15.46, -0.02, 3.79], ["Ir", 5.8, -11.59, 5.77], ["Ir", 7.7, -9.63, 5.8], ["Ir", 9.65, -7.68, 5.79], ["Ir", 11.64, -5.83, 5.78], ["Ir", 13.5, -3.87, 5.81], ["Ir", 15.46, -1.94, 5.76], ["Ir", 11.61, -7.77, 7.71], ["Ir", 13.53, -5.84, 7.65], ["Ir", 15.5, -3.86, 7.64], ["Ir", 1.95, -3.69, -1.93], ["Ir", 3.9, -1.9, -1.92], ["Ir", 5.75, 0.05, -1.94], ["Ir", 3.88, -3.8, -0.01], ["Ir", 5.76, -1.93, 0.04], ["Ir", 7.74, 0.03, 0.0], ["Ir", 9.69, 1.95, -0.02], ["Ir", 11.64, 3.82, -0.01], ["Ir", 3.88, -5.81, 1.95], ["Ir", 5.73, -3.87, 1.88], ["Ir", 7.74, -1.86, 1.83], ["Ir", 9.7, 0.01, 1.87], ["Ir", 11.61, 1.93, 1.92], ["Ir", 3.86, -7.74, 3.84], ["Ir", 5.75, -5.84, 3.86], ["Ir", 9.76, -1.81, 3.77], ["Ir", 11.62, 0.02, 3.85], ["Ir", 5.77, -7.74, 5.78], ["Ir", 7.64, -5.92, 5.83], ["Ir", 11.63, -1.9, 5.77], ["Ir", 5.77, -9.66, 7.72], ["Ir", 7.69, -7.74, 7.72], ["Ir", 9.65, -5.85, 7.75], ["Ir", 1.91, -1.94, 0.01], ["Ir", 3.86, -0.01, -0.01], ["Ir", 5.8, 1.88, -0.03], ["Ir", 1.94, -3.83, 1.97], ["Ir", 3.84, -1.93, 1.93], ["Ir", 5.8, 0.0, 1.94], ["Ir", 3.9, -3.88, 3.85], ["Ir", 3.85, -5.81, 5.78], ["Ir", 3.85, -7.73, 7.71], ["Ir", 21.24, -11.61, -1.96]]}, "run_times": ["relaxations with the learned potential PET-MAD, and not DFT, 4 runs (208 atoms): 32 to 37 s each on 4 vCPUs (AMD EPYC, Intel Xeon).", "PBEsol relaxation, in VASP, 4 runs (208 atoms): 1,807 to 10,071 s each on 32 vCPUs (AMD EPYC, Intel Xeon).", "r²SCAN single point with optical matrix elements, in VASP, 6 runs (208 atoms): 3,081 to 5,190 s each on 32 vCPUs (AMD EPYC, Intel Xeon).", "PBEsol single point with optical matrix elements, in VASP, 6 runs (208 atoms): 2,370 to 6,733 s each on 32 vCPUs (AMD EPYC, Intel Xeon).", "LDA single point with optical matrix elements, in VASP, 6 runs (208 atoms): 1,721 to 5,900 s each on 32 vCPUs (AMD EPYC, Intel Xeon)."]}